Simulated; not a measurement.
{"formula": "Cd2OS", "space_group": "Cm", "property": "surface energy and band edges", "of": {"face": "(1 0 0)", "terminations": ["half a plane of S, with O at 0.28 Å beneath it as cut", "half a plane of S, with Cd at 1.88 Å beneath it as cut"]}, "method": {"name": "r²SCAN on a slab", "program": "dft"}, "notes": ["The cut leaves half of one plane on each side, and a face that ends in a whole plane can have very different values.", "The cut breaks 7.8 Cd–S (2.52 to 2.55 Å) and 3.9 Cd–O (2.20 Å) bonds per nm², for the two new faces together.", "The slab's two sides differ, so its energy and stress are their means, and any pair of numbers is in the order of the terminations.", "The slab is bare and stoichiometric. A learned potential (PET-OMat) chose its cut.", "The remaining notes are on the crystal's structure and ground state.", "The gap of an oxide of Zn, Cd, In or tetravalent Sn in r²SCAN is often half the real one."], "caution": "Some of these results are doubtful; see the notes after them.", "structure": {"cell": {"a": 12.881, "b": 3.899, "c": 6.564, "beta": 102.65}, "sites": [["Cd", "2a", 0, 0, 0], ["Cd", "2a", 0.2127, 0, 0.697], ["Cd", "2a", 0.4479, 0, 0.4121], ["Cd", "2a", 0.7349, 0, 0.1439], ["O", "2a", 0.1714, 0, 0.003], ["O", "2a", 0.9079, 0, 0.2484], ["S", "2a", 0.4148, 0, 0.7768], ["S", "2a", 0.6493, 0, 0.4601]], "relaxed_in": "r²SCAN", "starting_structure": "a calculated one from the Alexandria database", "slab": {"atoms": 64, "thickness_A": 25.1, "surface_cell": {"a": 6.56, "b": 7.8, "gamma": 90.0}}}, "values": {"mean_surface_energy_J_per_m2": null, "ionisation_energy_eV": null, "electron_affinity_eV": null}, "ground_state": {"method": "r²SCAN", "program": "dft", "energy_above_hull_meV_per_atom": 82, "magnetic_order": "none"}, "notes_on_the_results": {"notes": ["As cut, the slab has an electric field inside, from a polar cut or from charge that passes between its sides, and it wasn't relaxed. Another termination of this face needn't have one. Such a field tilts a slab's levels, and makes its energy depend on its thickness. So its figures are unreliable, and none is given as a value.", "The remaining notes are on the crystal's structure and ground state.", "Another structure of this formula, one from Alexandria in space group I-42d, lies 10 meV per atom below the crystal."], "on_the_method": {"known_error": "None applies, since it gives no value."}}, "run_times": {"this_property": ["The learned potential PET-OMat, first guess at the structure, which DFT may not use (8 atoms): 9 s on 4 vCPUs (AMD EPYC).", "The learned potential PET-OMat, screening and relaxations of candidate slabs, 5 runs (at most 128 atoms): from 33 s (1 face) to 3.4 min (14 faces) on 16 vCPUs (AMD EPYC), summing to 7.4 min.", "r²SCAN relaxation in a fixed cell, 7 runs (cell with vacuum): from 52 s (48 atoms, 8 k-points, 5 steps) to 3.6 min (72 atoms, 20 k-points, 7 steps) on 16 vCPUs, summing to 11 min.", "r²SCAN single point, 30 runs: from 9 s (8 atoms, 288 k-points) to 7.7 min (80 atoms, 45 k-points, cell with vacuum) on 16 vCPUs, summing to 53 min.", "r²SCAN single point, 3 runs (8 atoms): from 26 s (270 k-points) to 47 s (250 k-points) on 4 vCPUs (Intel Xeon), summing to 1.8 min.", "r²SCAN single point with band energies, 3 runs (72 atoms, cell with vacuum): from 4.0 min (16 k-points, bands at 15 k-points) to 8.4 min (42 k-points, bands at 15 k-points) on 16 vCPUs (Intel Xeon), summing to 17 min.", "r²SCAN single point with band energies, 2 runs (8 atoms, bands at 1 k-point): 13 s (96 k-points) and 15 s (128 k-points) on 4 vCPUs (Intel Xeon).", "HSE06 single point, 4 runs: from 21 s (8 atoms, 96 k-points) to 7.2 min (48 atoms, 6 k-points, cell with vacuum) on 16 vCPUs, summing to 12 min.", "Together these used 27 vCPU-hours.", "These runs were for 8 cuts of its faces together."]}}